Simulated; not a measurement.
{"material": "Ruddlesden–Popper Ca₃Hf₂O₇, as a (001) film at +2% biaxial strain", "wanted": "its permittivity, soft modes and gap, as a capacitor's dielectric", "series": ["Ruddlesden–Popper A₃Hf₂O₇, as a (001) film at +2% biaxial strain: A changes", "Ruddlesden–Popper Ca₃M₂O₇, as a (001) film at +2% biaxial strain: M changes", "Ruddlesden–Popper Caₙ₊₁HfₙO₃ₙ₊₁, as a (001) film at +2% biaxial strain: n changes", "Ruddlesden–Popper Ca₃Hf₂O₇, as a (001) film under biaxial strain: the strain changes"], "method": "Plane-wave PAW DFT in VASP 6.6.1 (a patched build, r10), at 0 K and without spin, in a neutral periodic cell, Ca₆Hf₄O₁₄. It has a cutoff of 600 eV, mostly the GW potentials, a correction for Pulay stress, and 16 k-points, moved a quarter of a step off Γ. The learned potential PET-MAD searched for distortions from 33 shaken starts, and PBEsol relaxed its lowest minimum. Each functional relaxed the atoms and the lattice itself, and went on downhill wherever a vibration at Γ was unstable, alone or with a strain, whose stiffness was taken from the learned potential. So only distortions with this cell's period were tried. The film is a bulk cell with no surfaces, which can stretch and shear out of its plane. Its strain is counted from the stress-free cell's lattice in the same functional, made tetragonal at its own volume, and is positive in tension. Force constants are by central differences: along all 69 directions in PBEsol, and along the soft and polar ones (12 in r²SCAN+rVV10 and 11 in the LDA) in the others, with PBEsol's between the rest. Optical permittivities and Born charges are by perturbation theory, which VASP doesn't have for meta-GGAs. So each permittivity that is labelled r²SCAN+rVV10 has that functional's structure and forces, but PBEsol's optical part and Born charges on that structure. For fields of 1 MV/cm, the atoms are relaxed at fixed strain under the field's forces on their zero-field Born charges, with the symmetry that the field leaves. Gaps are on a finer mesh through Γ. A hybrid's is for the r²SCAN+rVV10 structure, as PBEsol's gap there plus the hybrid's change from it on a coarse mesh. The dielectric-dependent hybrid is PBE0 with its share of exact exchange set to 1 over PBEsol's mean optical permittivity there.", "definitions": "Permittivities are relative and at fixed strain, for one domain with classical ions at 0 K, and have no part from moving walls, hopping defects or carriers. a, b and c are the conventional axes of the ideal Ruddlesden–Popper structure, as this cell deforms them. Where it shears them, values along a, b and c are along the three perpendicular directions that lie nearest to them. A mean is a third of the trace. A numerical range is for every force constant being 0.1 eV/Å² stiffer or softer, and a permittivity is given as over a value where a direction that carries a dipole is too flat to resolve. The permittivity between two fields is the change in electric displacement over the change in field, each applied to the relaxed cell. An axis's soft mode is the lowest transverse vibration that gives at least a tenth of the ions' permittivity along it, or else the one that gives most. Where several give about a tenth, a slight change in the forces can change which that is. Even with no strain, a film's plane can split equal vibrations, and so their share. A negative frequency is an imaginary one. A polar distortion is one that allows a polarisation which the ions on their ideal sites wouldn't, and may be only a dopant's off-centring. Shifts are from the nearest ideal sites, less the anions' mean shift. Their polarisation has no part from the electrons, and includes that of the atoms that move around a dopant or vacancy, which isn't ferroelectricity. Space groups hold within 0.012 Å, and coordinations are Hoppe's effective ones. A cell's framework is the bonds of the cations on Hf's sites, up to 1.3 times each one's mean length. The cell counts as its phase while it keeps most of the ideal framework's bonds, gains few others, and keeps roughly its shape, so it may be tilted, distorted, or rebuilt around a dopant.", "known_errors": ["Against measurements, where the first method is judged by marks that were set beforehand. In these checks alone, a cell with any polar distortion counts as having a 1/ε of 0, since none of the measured crystals is ferroelectric.", "1/ε of zirconates, hafnates, scandates and like perovskites at room temperature, in r²SCAN+rVV10, PBEsol and the LDA: 22 values are off by a mean 10%, 13% and 11%, or with signs −2.5%, −8% and −2.3% (mark 20%). That passes.", "1/ε between undoped oxides or their axes, in r²SCAN+rVV10, PBEsol and the LDA: 20 changes are off by 23%, 24% and 26% of their mean size (mark 50%); the sign is right in 20, 20 and 20 of 20 (mark 80%). That passes. Scored again afterwards, with each polar cell's own permittivity: 20 changes are off by 24%, 26% and 26% of their mean size; the sign is right in 20, 19 and 20 of 20.", "Anatase's soft mode under strain, with no measurement on strained rutile, in r²SCAN+rVV10, PBEsol and the LDA: 3 changes are off by 113%, 121% and 62% of their mean size (mark 50%); the sign is right in 3, 3 and 3 of 3 (mark 100%). That misses.", "The permittivity in a field has no check against measurements for such oxides.", "Undoped oxides' soft modes at room temperature, in r²SCAN+rVV10, PBEsol and the LDA: 11 values are off by a mean 17%, 27% and 15%, or with signs −14%, −27% and −9% (mark 15%). That misses.", "Lattice constants from rutile to RuO₂, IrO₂ and SnO₂, in r²SCAN+rVV10, PBEsol and the LDA: 6 changes are off by 10%, 17% and 16% of their mean size (mark 20%); the sign is right in 6, 6 and 6 of 6 (mark 100%). That passes.", "Undoped oxides' lattice constants at room temperature, in r²SCAN+rVV10, PBEsol and the LDA: 12 values are off by a mean 0.2%, 0.3% and 1.2%, or with signs −0.2%, −0.3% and −1.2% (mark 0.5%). That passes.", "Undoped oxides' optical permittivity, which for the first method is PBEsol's on its structure, in r²SCAN+rVV10, PBEsol and the LDA: 7 values are off by a mean 15%, 16% and 15%, or with signs 15%, 16% and 15% (mark 10%). That misses.", "Undoped oxides' gaps, mostly optical ones, in HSE06, the dielectric-dependent hybrid, r²SCAN+rVV10, PBEsol and the LDA: 18 values are off by a mean 8%, 6%, 29%, 42% and 40%, or with signs −2.6%, 3.0%, −29%, −42% and −40% (mark 10%); 11 changes are off by 38%, 20%, 38%, 48% and 43% of their mean size (mark 50%); the sign is right in 10, 11, 10, 9 and 10 of 11 (mark 80%). That passes.", "A ferroelectric cell's permittivity is that of one frozen domain. So a dopant or strain that makes it more polar can lower it here, and yet raise it at room temperature, by bringing the Curie point nearer. No such permittivity has a check against measurements.", "A finer k-mesh moved a soft mode's force constant by up to 0.1 eV/Å² in rutile, anatase and SrTiO₃, which is about 3% of a permittivity of 100, and 30% of one of 1,000. Equivalent axes can differ by as much. Four cases were repeated whole on finer meshes, which moved their gaps by under 1%.", "In the first 63 repeats in Quantum ESPRESSO, with other potentials, PBEsol's 1/ε differed by a median 3%. Soft crystals differed more: KTaO₃'s permittivity was about 330 here and 2,500 there, and BaO's 109 and 75.", "The learned potential slightly favours polar forms. Of the first 135 cells that were searched again from another seed, two ended lower, by 1 and 4 meV per formula unit. "], "static_permittivity_normal_to_the_film": {"r²SCAN+rVV10": 17.1, "PBEsol": 18.9, "LDA": 18.5}, "static_permittivity_along_a_b_c": {"r²SCAN+rVV10": [26.3, 26.3, 17.1], "PBEsol": [29.5, 29.5, 18.9], "LDA": [26.8, 26.8, 18.5]}, "mean_static_permittivity": {"r²SCAN+rVV10": 23.2, "PBEsol": 26.0, "LDA": 24.0}, "optical_permittivity_along_a_b_c": {"PBEsol on the r²SCAN+rVV10 structure": [4.22, 4.22, 4.11], "PBEsol": [4.22, 4.22, 4.11], "LDA": [4.26, 4.26, 4.14]}, "normal to the film": {"static_permittivity's_numerical_range": {"r²SCAN+rVV10": [16.7, 17.6], "PBEsol": [18.3, 19.5], "LDA": [17.9, 19.2]}, "permittivity_between_fields_of_±1_MV_per_cm": {"r²SCAN+rVV10": 17.1, "PBEsol": 18.8, "LDA": 18.4}, "polarisation_gained_in_each_field_uC_per_cm2": {"r²SCAN+rVV10": [1.43, 1.43], "PBEsol": [1.58, 1.58], "LDA": [1.54, 1.54]}, "energy_stored_in_each_field_J_per_cm3": {"r²SCAN+rVV10": [0.71, 0.71], "PBEsol": [0.79, 0.79], "LDA": [0.77, 0.77]}}, "soft_mode_along_a_b_c_per_cm": {"r²SCAN+rVV10": [210, 210, 128], "PBEsol": [148, 148, 118], "LDA": [153, 153, 119]}, "its_share_of_the_ions'_permittivity": {"r²SCAN+rVV10": [0.2, 0.2, 0.12], "PBEsol": [0.11, 0.11, 0.15], "LDA": [0.11, 0.11, 0.15]}, "the_cell's_lowest_and_highest_optical_vibration_per_cm": {"PBEsol": [71, 747]}, "gap_eV": {"r²SCAN+rVV10": 4.89, "PBEsol": 4.29, "LDA": 4.24, "HSE06": 6.02, "dielectric-dependent hybrid": 6.68}, "dielectric-dependent_hybrid's_share_of_exact_exchange": 0.239, "space_group": {"r²SCAN+rVV10": "Cmc2_1, with a polar distortion", "PBEsol": "Cmc2_1, with a polar distortion", "LDA": "Cmc2_1, with a polar distortion"}, "a_b_c_A": {"r²SCAN+rVV10": [4.083, 4.083, 19.44], "PBEsol": [4.082, 4.082, 19.406], "LDA": [4.045, 4.045, 19.181]}, "angles_deg": {"r²SCAN+rVV10": [90.0, 90.0, 90.0], "PBEsol": [90.0, 90.0, 90.0], "LDA": [90.0, 90.0, 90.0]}, "volume_per_formula_unit_A3": {"r²SCAN+rVV10": 162.04, "PBEsol": 161.67, "LDA": 156.91}, "mean_polar_shift_of_Hf_along_a_b_c_A": {"r²SCAN+rVV10": [0.043, -0.043, 0.0], "PBEsol": [0.046, -0.046, 0.0], "LDA": [0.046, -0.046, 0.0]}, "polarisation_of_the_ions'_shifts_by_formal_charges_uC_per_cm2": {"r²SCAN+rVV10": 14.1, "PBEsol": 14.7, "LDA": 15.2}, "mean_angle_at_the_anions_that_join_octahedra_deg": {"r²SCAN+rVV10": 148.6, "PBEsol": 148.3, "LDA": 147.5}, "as_a_film": {"normal_along_a_b_c": [0.0, 0.0, 1.0], "mean_stress_in_the_plane_GPa": {"r²SCAN+rVV10": 5.6, "PBEsol": 5.4, "LDA": 5.8}, "energy_over_the_stress-free_cell_meV_per_formula_unit": {"r²SCAN+rVV10": 137.1, "PBEsol": 133.3, "LDA": 142.9}}, "what_explains_them_in_r²SCAN+rVV10": {"by_element": {"Ca": {"mean_bond_A": 2.414, "shortest_bond_A": 2.24, "coordination": 5.8, "largest_shift_A": 0.39, "mean_PBEsol_born_charge_along_a_b_c_e": [2.37, 2.37, 2.47]}, "Hf": {"mean_bond_A": 2.095, "shortest_bond_A": 2.046, "coordination": 6.0, "largest_shift_A": 0.14, "mean_PBEsol_born_charge_along_a_b_c_e": [5.52, 5.52, 5.11]}, "O": {"largest_shift_A": 0.66, "mean_PBEsol_born_charge_along_a_b_c_e": [-2.59, -2.59, -2.52]}}, "framework's_bonds": {"ideal": 24, "lost": 0, "new": 0}, "valence_edge": {"over_the_mean_potential_at_the_oxygen_cores_eV": 121.42, "elements'_shares": {"O": 0.94}}, "conduction_edge": {"over_the_mean_potential_at_the_oxygen_cores_eV": 126.3, "elements'_shares": {"Hf": 0.79, "Ca": 0.15, "O": 0.06}}}, "changes": {"from": "Ruddlesden–Popper Ca₃Hf₂O₇, as a (001) film at 0% biaxial strain", "1000 over the static permittivity normal to the film": {"r²SCAN+rVV10": 4.8, "PBEsol": 5.0, "LDA": 5.5, "methods_agree_on_the_sign": "yes"}, "1000 over the mean static permittivity": {"r²SCAN+rVV10": -4.9, "PBEsol": -4.9, "LDA": -3.8, "methods_agree_on_the_sign": "yes"}, "the permittivity between fields of ±1 MV/cm normal to the film": {"r²SCAN+rVV10": -1.6, "PBEsol": -2.1, "LDA": -2.3, "methods_agree_on_the_sign": "yes"}, "the gap, in eV": {"r²SCAN+rVV10": -0.13, "PBEsol": -0.13, "LDA": -0.15, "HSE06": -0.14, "dielectric-dependent hybrid": -0.13, "methods_agree_on_the_sign": "yes"}}, "r²SCAN+rVV10_structure": {"cell_A": [[4.083, 4.083, 0.0], [4.083, -4.083, 0.0], [-2.042, -2.042, -9.72]], "fractional_positions": {"Ca": "0.1755 0.5504 0.3833; 0.9908 0.4548 0.0000; 0.7078 0.0504 0.3833; 0.3245 0.0504 0.6167; 0.5092 0.9548 0.0000; 0.7922 0.5504 0.6167", "Hf": "0.3957 0.5021 0.7962; 0.1043 0.0021 0.2038; 0.9004 0.0021 0.7962; 0.5996 0.5021 0.2038", "O": "0.0813 0.2950 0.7559; 0.1746 0.7950 0.7559; 0.3962 0.4554 0.5962; 0.3254 0.2950 0.2441; 0.6242 0.2018 0.8396; 0.1038 0.9554 0.4038; 0.7000 0.9554 0.5962; 0.1052 0.0357 0.0000; 0.4187 0.7950 0.2441; 0.7154 0.7018 0.8396; 0.8758 0.7018 0.1604; 0.7846 0.2018 0.1604; 0.8000 0.4554 0.4038; 0.3948 0.5357 0.0000"}}, "run_times": ["a search with the learned potential PET-MAD, 2 runs (24 atoms): 96 to 98 s each on 16 vCPUs (AMD EPYC).", "PBEsol relaxation in VASP, 4 runs (24 atoms): 212 to 320 s each on 16 vCPUs (AMD EPYC).", "PBEsol forces on displaced atoms in VASP, 8 runs (24 atoms): 650 to 1,165 s each on 16 vCPUs (AMD EPYC, Intel Xeon).", "r²SCAN+rVV10 relaxation in VASP, 2 runs (24 atoms): 714 to 818 s each on 16 vCPUs (AMD EPYC, Intel Xeon).", "PBEsol permittivity and Born charges by perturbation theory in VASP, 3 runs (24 atoms): 986 to 1,148 s each on 16 vCPUs (AMD EPYC).", "r²SCAN+rVV10 forces on displaced atoms in VASP, 10 runs (24 atoms): 485 to 1,335 s each on 16 vCPUs (AMD EPYC).", "r²SCAN+rVV10 relaxation under constant forces in VASP (24 atoms): 940 s on 16 vCPUs (AMD EPYC).", "r²SCAN+rVV10 levels on a fine mesh in VASP (24 atoms): 236 s on 16 vCPUs (Intel Xeon).", "PBEsol relaxation under constant forces in VASP (24 atoms): 193 s on 16 vCPUs (AMD EPYC).", "PBEsol levels on a fine mesh in VASP, 3 runs (24 atoms): 118 to 211 s each on 16 vCPUs (AMD EPYC, Intel Xeon).", "LDA relaxation in VASP, 2 runs (24 atoms): 308 to 331 s each on 16 vCPUs (AMD EPYC).", "LDA forces on displaced atoms in VASP, 3 runs (24 atoms): 220 to 1,028 s each on 16 vCPUs (AMD EPYC).", "LDA permittivity and Born charges by perturbation theory in VASP (24 atoms): 959 s on 16 vCPUs (AMD EPYC).", "LDA relaxation under constant forces in VASP (24 atoms): 302 s on 16 vCPUs (AMD EPYC).", "LDA levels on a fine mesh in VASP (24 atoms): 165 s on 16 vCPUs (AMD EPYC).", "HSE06 single point in VASP, 2 runs (24 atoms): 564 to 914 s each on 32 vCPUs (AMD EPYC).", "dielectric-dependent hybrid single point in VASP (24 atoms): 710 s on 32 vCPUs (Intel Xeon)."]}